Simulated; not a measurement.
{"formula": "Fe6AlGe", "space_group": "P4/mmm", "property": "Raman spectrum", "method": {"name": "harmonic modes at Γ, from force constants by displacements in r²SCAN", "program": "The DFT code, with our own scripts for the modes and their symmetries", "known_error": "In our tests on 8 metals, half of 23 measured Raman lines were met within 2.1%, but three were 13 to 15% off."}, "notes": ["The lines' areas aren't calculated.", "Scattering by magnons is left out.", "The k-points can move a metal's low modes far: in our tests a denser mesh raised one by half in one metal, and made a large imaginary one real in another.", "The remaining notes are on the crystal's structure and ground state.", "r²SCAN puts the magnetic metals Cr, Fe and Co too low in energy beside many of their compounds, so one that has been made can seem unstable, most of all where that element is among its competing phases.", "r²SCAN can give a metal moments that are too large, or that the real one lacks, and can choose the wrong order."], "caution": "Some of these results are doubtful; see the notes after them.", "structure": {"cell": {"a": 3.646, "c": 7.302}, "sites": [["Fe", "1a", 0, 0, 0], ["Fe", "1b", 0, 0, 0.5], ["Fe", "4i", 0, 0.5, 0.2503], ["Al", "1c", 0.5, 0.5, 0], ["Ge", "1d", 0.5, 0.5, 0.5]], "relaxed_in": "r²SCAN", "starting_structure": "a calculated one, made by putting other elements into a structure from the Materials Project or the Crystallography Open Database and relaxing it with the learned potential PET-OMat"}, "values": {"lines_allowed_by_symmetry": 4, "strongest_line_cm-1": null, "strongest_line_percent_of_area": null, "strongest_line_efficiency_1e-9_per_cm_per_sr": null, "total_efficiency_1e-9_per_cm_per_sr": null, "lines": [{"frequency_cm-1": 163, "symmetry": "Eg", "kinetic_energy_and_motion": "Fe 100%"}, {"frequency_cm-1": 210, "symmetry": "B1g", "kinetic_energy_and_motion": "Fe 100%"}, {"frequency_cm-1": 223, "symmetry": "A1g", "kinetic_energy_and_motion": "Fe 100%"}, {"frequency_cm-1": 257, "symmetry": "Eg", "kinetic_energy_and_motion": "Fe 100%"}], "optical_modes_by_where_symmetry_allows_them": {"Raman": "A1g + B1g + 2Eg", "infrared": "4A2u + 5Eu", "neither Raman nor infrared": "B2u"}}, "ground_state": {"method": "r²SCAN", "program": "dft", "energy_above_hull_meV_per_atom": 5, "magnetic_order": "ferromagnetic"}, "notes_on_the_results": {"notes": ["In r²SCAN the crystal has no gap, so any laser would be in resonance.", "A separate calculation of its harmonic spectrum, by frozen waves, found no imaginary mode at its own wavevectors."]}, "run_times": {"this_property": ["r²SCAN finite-difference Γ-point phonons with their ground state (8 atoms, 968 k-points, spin-polarised): 6.2 min on 16 vCPUs (Intel Xeon)."]}}